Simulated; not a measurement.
{"material": "amorphous Ge₄₈Te₅₂", "family": "selector and phase-change alloys", "design": {"base": "Te", "second": "Ge", "second_percent": 48, "third": null, "third_percent": 0, "fourth": null, "fourth_percent": 0}, "nominal_atomic_percent": {"Ge": 48.0, "Te": 52.0}, "method": "One cell of this glass, which learned potentials quenched from the melt and DFT then relaxed. One cell's values scatter about the glass's. The melts were cooled under a load, which was chosen to bring six trial glasses near their measured densities. So fast a quench leaves more disorder than a real glass has, and the composition may really crystallise or unmix. The cells were relaxed in r²SCAN+rVV10 at one k-point, without spin, first by VASP and then more tightly by our DFT code, which moved this cell's atoms by up to 1.08 Å. The density, the neighbours, the spectrum and HSE06's levels are our DFT code's, of the cells as it left them. The moduli, the formation energy and any dielectric constant are VASP's, of the cells as VASP had left them. A cell counts as relaxed if no force is over 0.15 eV/Å. A learned potential proposes how the ions follow a strain or a field, and directions in which it slides are pinned. That can leave one cell's modulus a fifth too high. The moduli are Voigt's averages, an upper bound. Neighbours are counted within 0.4 Å of the sum of their covalent radii but not across four-membered rings, and their means are over the atoms. The mean bond length averages each kind of bond's median. The formation energy is from the elements' crystals and molecules, whose runs had their own cutoff and k-meshes, with no correction. The electrons' responses are plain r²SCAN's. The spectrum is our DFT code's, of independent electrons on a 2×2×2 mesh, with the empty bands raised by HSE06's shift. Tauc's line is fitted where α is 100,000 to 400,000 per cm. The index is at 1550 nm, from that spectrum alone. The index leaves out the defects' absorption, below the Tauc gap or under 0.25 eV in r²SCAN. A nearly gapless cell's index can be a fifth from the others'. In plain r²SCAN this cell's gap is 0.29 eV at Γ, but 0.07 eV on the spectrum's mesh, so a gap at Γ overstates its band gap.", "check_against_measurements": {"summary": "Against measurements on chalcogenide films and glasses, this method's mean error, and its root-mean-square error in a change, were: density 3% low and 4% (32 cases, and 1 with no value); Young's modulus 14% low and 20% (32 cases); index 7% high and 11% (18 cases); dielectric constant κ 4% high and 24% (8 cases, and 2 with no value); Tauc gap 22% low and 29% (27 cases). Over amorphous materials of all sorts, they were 1% high and 2% for 50 bond lengths, and 1% high and 13% for 53 coordination numbers. Between like materials the Tauc gap did no better than predicting no change. There were too few cases to judge dielectric constant κ. No formation energy or thermal conductivity was compared. The check didn't have our DFT code's relaxation, spectra and levels, so the errors with those are untested.", "properties": {"density": {"bar": "met", "least_change_taken_as_resolved": "10%"}, "Young's modulus": {"bar": "missed, with an error in a change of 20%, against a bar of 13% and 44% for predicting no change", "least_change_taken_as_resolved": "22%"}, "refractive index": {"bar": "missed, with an error in a change of 11%, against a bar of 3.5% and 22% for predicting no change", "least_change_taken_as_resolved": "13%"}, "mean bond length": {"bar": "missed, with an error in a change of 2.7% among films, against a bar of 2% and 22% for predicting no change", "least_change_taken_as_resolved": "4%"}, "mean coordination number": {"bar": "missed, with an error in a change of 13% (15% among films), against a bar of 10% and 69% for predicting no change", "least_change_taken_as_resolved": "17%"}}, "failed": {"Tauc gap, between like materials": "an error in a change of 29%, against a bar of 9% and 24% for predicting no change"}}, "atoms_in_the_cell": {"Ge": 48, "Te": 52}, "density_g_per_cm3": 5.664, "youngs_modulus_gpa": null, "mean_coordination": 2.96, "mean_bond_length_angstrom": 2.707, "formation_energy_ev_per_atom": 0.057, "refractive_index": 4.859, "bulk_modulus_gpa": null, "shear_modulus_gpa": null, "hse06_gap_between_levels_at_gamma_ev": 0.417, "failures": ["It gave no response to a field. As VASP had left it, its gap in r²SCAN is under 0.25 eV, which is too narrow for a finite field."], "structure_from_the_learned_potential": {"cubic_cell_side_angstrom": 14.307, "positions_angstrom": {"Ge": [[14.118, 11.495, 5.807], [4.477, 0.081, 10.583], [4.743, 7.967, 3.602], [6.221, 0.37, 3.542], [8.873, 8.117, 10.267], [8.781, 2.473, 6.548], [10.887, 12.804, 7.447], [0.689, 14.101, 13.699], [13.715, 14.054, 8.395], [7.777, 4.957, 11.567], [8.582, 8.127, 3.019], [10.292, 1.038, 3.32], [3.637, 10.857, 11.308], [5.611, 4.082, 8.358], [2.892, 7.19, 9.431], [12.151, 13.562, 2.864], [8.944, 0.575, 1.193], [10.497, 8.05, 13.664], [1.232, 4.663, 12.303], [8.254, 1.022, 13.13], [11.484, 0.281, 11.712], [13.93, 2.043, 14.203], [6.162, 1.744, 11.839], [0.926, 7.987, 4.672], [1.349, 12.75, 1.353], [11.31, 7.629, 9.71], [9.514, 11.419, 13.781], [7.592, 4.561, 3.295], [9.453, 8.928, 6.353], [1.848, 13.04, 5.418], [4.801, 11.812, 7.756], [13.689, 10.545, 13.149], [1.527, 4.039, 7.084], [1.763, 14.186, 3.214], [3.369, 5.087, 11.02], [4.78, 14.07, 0.095], [6.179, 6.746, 0.418], [14.041, 6.678, 12.538], [2.237, 6.777, 1.397], [2.181, 10.038, 13.208], [9.547, 11.86, 3.296], [13.485, 7.756, 7.738], [5.476, 8.024, 6.07], [5.889, 9.615, 8.062], [12.402, 3.751, 9.064], [13.5, 5.084, 2.121], [12.607, 5.782, 6.309], [5.062, 0.523, 5.983]], "Te": [[13.871, 11.221, 2.318], [13.985, 1.397, 2.851], [13.119, 11.352, 8.43], [9.988, 3.523, 4.273], [7.777, 6.81, 5.802], [6.886, 2.449, 1.762], [7.797, 2.683, 9.983], [3.782, 1.294, 2.478], [4.173, 11.784, 5.197], [7.877, 10.596, 4.971], [6.322, 9.147, 1.846], [4.696, 5.558, 2.541], [2.632, 12.12, 9.234], [13.185, 3.191, 6.457], [8.795, 5.896, 1.243], [8.422, 10.176, 8.659], [3.473, 7.677, 13.44], [2.467, 0.867, 6.829], [2.45, 9.192, 2.902], [12.742, 13.885, 5.776], [7.145, 6.337, 9.373], [11.583, 5.994, 11.814], [5.328, 4.221, 12.753], [0.292, 5.587, 9.079], [1.107, 5.46, 4.192], [8.798, 0.056, 5.274], [14.199, 12.763, 11.62], [6.339, 13.885, 8.174], [14.099, 2.653, 11.463], [10.15, 2.731, 12.391], [3.993, 6.062, 7.161], [9.042, 13.327, 11.577], [5.699, 12.324, 11.955], [13.718, 7.469, 0.739], [3.662, 11.699, 0.847], [6.123, 3.078, 5.909], [11.564, 3.179, 0.525], [12.759, 8.886, 4.627], [11.5, 6.457, 3.984], [4.996, 8.768, 10.397], [11.211, 10.151, 12.004], [10.511, 5.601, 7.987], [1.486, 3.947, 0.543], [7.456, 12.737, 1.701], [11.241, 0.799, 8.974], [1.61, 8.913, 6.993], [3.297, 2.952, 9.389], [0.346, 8.819, 11.131], [2.893, 0.943, 12.859], [11.33, 13.448, 0.259], [7.977, 8.594, 12.7], [10.407, 9.768, 1.76]]}}, "structure_relaxed_by_dft": {"cubic_cell_side_angstrom": 14.37, "positions_angstrom": {"Ge": [[14.076, 11.404, 5.949], [4.478, 0.006, 10.805], [4.685, 8.084, 3.674], [5.711, 13.881, 4.063], [8.929, 8.119, 10.203], [8.842, 2.645, 6.537], [10.8, 12.799, 7.532], [0.773, 14.165, 13.774], [13.593, 14.214, 8.371], [7.793, 4.897, 11.566], [8.626, 8.318, 3.022], [10.138, 0.884, 3.308], [3.68, 10.785, 11.292], [5.433, 4.119, 8.485], [2.87, 7.243, 9.362], [11.856, 13.402, 2.899], [8.633, 0.882, 1.276], [10.511, 8.183, 13.561], [1.177, 4.612, 12.347], [8.323, 1.124, 13.162], [11.485, 0.263, 11.621], [14.042, 1.931, 0.381], [6.199, 1.71, 11.867], [0.934, 8.034, 4.661], [1.374, 12.772, 1.347], [11.414, 7.793, 9.711], [9.811, 11.775, 13.873], [7.786, 4.641, 3.172], [9.644, 9.047, 6.33], [1.736, 13.023, 5.394], [4.731, 11.859, 7.687], [13.691, 10.656, 13.192], [1.609, 4.141, 7.422], [1.671, 14.245, 3.222], [3.298, 5.066, 10.975], [4.819, 14.369, 0.445], [6.242, 6.827, 0.494], [14.069, 6.668, 12.649], [2.317, 6.76, 1.445], [2.206, 9.899, 13.22], [9.616, 11.953, 3.033], [13.581, 7.792, 7.735], [5.64, 7.974, 6.078], [5.878, 9.671, 7.979], [12.504, 3.804, 9.378], [13.611, 5.079, 2.096], [12.831, 5.741, 6.356], [5.107, 0.699, 6.199]], "Te": [[14.075, 11.137, 2.414], [13.992, 1.497, 3.042], [13.112, 11.437, 8.546], [10.141, 3.391, 4.158], [7.986, 6.88, 5.752], [6.791, 2.725, 1.571], [7.713, 2.685, 9.915], [3.878, 1.224, 2.808], [4.113, 11.777, 5.05], [8.145, 10.867, 4.966], [6.287, 9.235, 1.872], [4.876, 5.636, 2.695], [2.608, 12.078, 9.24], [13.468, 3.102, 6.82], [9.037, 6.198, 1.311], [8.422, 10.181, 8.546], [3.588, 7.576, 13.522], [2.513, 0.76, 6.81], [2.34, 9.256, 2.792], [12.654, 13.815, 5.805], [7.318, 6.236, 9.322], [11.566, 6.133, 11.843], [5.261, 4.198, 12.659], [0.233, 5.723, 9.288], [1.143, 5.498, 4.167], [8.708, 0.149, 5.436], [0.142, 12.775, 11.678], [6.358, 13.842, 8.191], [14.229, 2.563, 11.372], [10.329, 2.683, 12.356], [3.916, 6.146, 7.038], [9.013, 13.393, 11.696], [5.724, 12.268, 11.942], [13.817, 7.472, 0.786], [3.758, 11.914, 0.891], [6.078, 3.147, 5.984], [11.766, 3.342, 0.436], [12.8, 8.912, 4.618], [11.619, 6.33, 4.024], [5.058, 8.715, 10.28], [11.261, 10.37, 11.957], [10.675, 5.77, 7.965], [1.539, 3.897, 0.541], [7.636, 12.794, 1.356], [11.039, 0.839, 8.945], [1.621, 9.062, 6.976], [3.062, 2.852, 9.444], [0.408, 8.865, 11.291], [2.991, 1.011, 13.079], [11.723, 13.515, 0.225], [8.016, 8.609, 12.601], [10.419, 9.859, 1.626]]}}, "structure_as_vasp_had_left_it": {"cubic_cell_side_angstrom": 14.374, "positions_angstrom": {"Ge": [[14.145, 11.433, 5.911], [4.462, 0.027, 10.612], [4.736, 8.1, 3.649], [6.21, 0.344, 3.599], [8.928, 8.214, 10.361], [8.865, 2.565, 6.606], [10.849, 12.758, 7.568], [0.778, 14.184, 13.703], [13.664, 14.251, 8.335], [7.782, 4.887, 11.711], [8.522, 8.241, 3.02], [10.284, 0.919, 3.385], [3.659, 10.859, 11.247], [5.471, 4.244, 8.449], [2.844, 7.285, 9.353], [12.077, 13.411, 2.843], [9.003, 0.697, 1.169], [10.503, 8.115, 13.753], [1.161, 4.576, 12.348], [8.265, 1.068, 13.144], [11.529, 0.267, 11.623], [13.997, 1.886, 0.327], [6.172, 1.699, 11.798], [0.923, 8.062, 4.687], [1.408, 12.763, 1.234], [11.391, 7.783, 9.783], [9.581, 11.544, 13.904], [7.78, 4.636, 3.329], [9.605, 9.019, 6.404], [1.842, 13.01, 5.392], [4.741, 11.884, 7.642], [13.847, 10.577, 13.27], [1.622, 4.161, 7.328], [1.712, 14.143, 3.171], [3.305, 5.114, 11.039], [4.767, 0.026, 0.317], [6.21, 6.767, 0.467], [14.065, 6.635, 12.646], [2.298, 6.743, 1.464], [2.225, 9.897, 13.17], [9.526, 11.938, 3.281], [13.549, 7.804, 7.768], [5.704, 8.042, 6.07], [5.883, 9.71, 8.016], [12.513, 3.767, 9.363], [13.495, 5.124, 2.18], [12.762, 5.76, 6.394], [5.152, 0.692, 6.021]], "Te": [[13.998, 11.16, 2.146], [13.946, 1.314, 2.987], [13.194, 11.434, 8.503], [10.185, 3.419, 4.283], [8.005, 6.805, 5.96], [6.89, 2.519, 1.881], [7.765, 2.773, 9.951], [3.702, 1.34, 2.583], [4.22, 11.851, 5.06], [7.911, 10.635, 5.004], [6.252, 9.215, 1.747], [4.859, 5.62, 2.716], [2.601, 12.126, 9.172], [13.458, 3.1, 6.789], [8.972, 6.04, 1.295], [8.425, 10.213, 8.634], [3.556, 7.539, 13.521], [2.546, 0.856, 6.677], [2.39, 9.24, 2.82], [12.655, 13.81, 5.809], [7.289, 6.311, 9.517], [11.548, 6.102, 11.897], [5.241, 4.138, 12.733], [0.251, 5.705, 9.251], [1.094, 5.521, 4.18], [8.719, 0.09, 5.382], [0.009, 12.762, 11.691], [6.362, 13.879, 8.121], [14.278, 2.521, 11.273], [10.272, 2.68, 12.324], [3.951, 6.203, 7.022], [9.045, 13.345, 11.698], [5.732, 12.335, 11.831], [13.809, 7.467, 0.787], [3.793, 11.902, 0.77], [6.146, 3.204, 6.01], [11.691, 3.262, 0.389], [12.817, 8.992, 4.671], [11.588, 6.427, 4.059], [5.025, 8.761, 10.31], [11.331, 10.281, 12.175], [10.62, 5.74, 8.035], [1.472, 3.847, 0.535], [7.54, 12.86, 1.577], [11.073, 0.821, 8.945], [1.603, 9.039, 7.03], [3.135, 2.942, 9.4], [0.439, 8.785, 11.234], [2.955, 1.005, 12.912], [11.357, 13.568, 0.27], [8.021, 8.798, 12.769], [10.394, 9.818, 1.807]]}}, "notes_on_the_results": {"why_null": "Values of youngs_modulus_gpa, bulk_modulus_gpa and shear_modulus_gpa that aren't known to be sound are left out."}, "run_times": ["melt and quench on a learned NEP in LAMMPS, and an anneal on PET-MAD-S 1.6, 6 runs (100 atoms): 941 to 1,327 s each on 4 vCPUs (AMD EPYC).", "r²SCAN+rVV10 relaxation in our DFT code, 6 runs (100 atoms): 84 to 244 s each on 8 vCPUs (AMD EPYC).", "r²SCAN optical spectrum and HSE06 levels in our DFT code, 6 runs (100 atoms): 118 to 364 s each on 16 vCPUs (AMD EPYC, Intel Xeon)."]}